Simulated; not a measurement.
{"formula": "Cr2O5", "space_group": "Pmmn", "property": "phonon spectrum", "method": {"name": "harmonic phonons by finite displacements in r²SCAN+U+rVV10", "program": "The DFT code for the forces and phonopy 4.13 for the interpolation, with our own scripts for the force constants and sums", "known_error": "In our tests of r²SCAN on magnetic insulators, mostly with a U, the highest optical frequency at Γ, without any longitudinal shift, was typically 1% from the measured one and at worst 35% (17 crystals), and the entropy, which lacks the spins' part, up to 22% too low (4)."}, "notes": ["The force constants are from frozen waves at 8 distinct wavevectors, on a superlattice that is at least 7 Å across.", "The LO–TO splitting is from Born charges and ε∞ found by perturbation theory with PBEsol+U, on the crystal as relaxed in PBEsol+U, with a U of 2.8 eV on Cr, so the longitudinal modes and the highest frequency are less sure than the rest.", "The optical frequencies at Γ are without the shift of the longitudinal modes.", "The sums over the modes are given whether or not the crystal survives to each temperature, and leave out anharmonicity, thermal expansion and the spins' part.", "An instability between the calculated wavevectors could be missed, as could a weak one to a uniform strain.", "The Debye temperature is that of a Debye spectrum with the same mean frequency, and can lie far from the usual one, which rests on the sound waves.", "The dispersion's lines are in the reciprocal axes of the conventional cell, and run from Γ up to the wave that doubles the primitive cell. A point with * is interpolated, which is least sure for the lowest branches, and can make a real mode imaginary. At ζ = 0 the longitudinal modes have their shift for that direction. On a superlattice under 10 Å across, a low mode with * can be off by half or more, as one was in our test of HfVGe.", "Wavevectors q are in the reciprocal axes of the conventional cell.", "The remaining notes are on the crystal's structure and ground state.", "In our tests on oxides, the gap in r²SCAN with a U missed measured ones by 0.5 eV on average, and was about as often too wide as too narrow.", "r²SCAN+U+rVV10 can choose the wrong magnetic order, or give one to a crystal that really has none."], "caution": "Some of these results are doubtful; see the notes after them.", "structure": {"origin_choice": 2, "cell": {"a": 3.588, "b": 10.803, "c": 4.56}, "sites": [["Cr", "4e", 0.25, 0.0971, 0.1209], ["O", "2a", 0.25, 0.25, 0.9892], ["O", "4e", 0.25, 0.1013, 0.4597], ["O", "4e", 0.25, 0.5693, 0.9887]], "relaxed_in": "r²SCAN+U+rVV10 (U = 1 eV on Cr)", "starting_structure": "a calculated one from the Alexandria database"}, "values": {"has_imaginary_modes": false, "highest_frequency_cm-1": 1118, "optical_frequencies_at_gamma_cm-1": [70, 83, 120, 139, 168, 190, 195, 225, 238, 240, 251, 260, 271, 292, 294, 304, 326, 330, 348, 358, 388, 397, 409, 505, 539, 545, 553, 596, 597, 600, 695, 712, 713, 798, 897, 1060, 1068, 1083, 1091], "highest_longitudinal_frequency_at_gamma_cm-1": 1117, "frequencies_at_zone_boundary_cm-1": {"q = (0, 1/2, 0)": [43, 43, 58, 58, 108, 108, 139, 139, 193, 193, 233, 233, 238, 238, 271, 271, 298, 298, 299, 299, 350, 350, 370, 370, 410, 410, 518, 518, 549, 549, 596, 596, 682, 682, 712, 712, 899, 899, 1064, 1064, 1088, 1088], "q = (0, 0, 1/2)": [59, 70, 71, 76, 76, 114, 124, 146, 174, 179, 221, 226, 242, 249, 271, 280, 286, 296, 302, 318, 329, 353, 372, 379, 393, 416, 508, 536, 545, 553, 595, 597, 600, 679, 710, 711, 799, 827, 1093, 1096, 1110, 1118], "q = (0, 1/2, 1/2)": [68, 68, 89, 89, 91, 91, 132, 132, 177, 177, 223, 223, 244, 244, 265, 265, 297, 297, 303, 303, 345, 345, 380, 380, 404, 404, 518, 518, 549, 549, 596, 596, 652, 652, 710, 710, 816, 816, 1098, 1098, 1109, 1109], "q = (1/2, 0, 1/2)": [84, 84, 98, 98, 125, 125, 175, 175, 201, 201, 210, 210, 226, 226, 295, 295, 351, 351, 352, 352, 379, 379, 427, 427, 429, 429, 495, 495, 543, 543, 590, 590, 657, 657, 748, 748, 820, 820, 1083, 1083, 1091, 1091], "q = (1/2, 1/2, 1/2)": [90, 90, 90, 90, 125, 125, 161, 161, 201, 201, 216, 216, 226, 226, 330, 330, 331, 331, 354, 354, 371, 371, 415, 415, 435, 435, 491, 491, 559, 559, 580, 580, 658, 658, 747, 747, 820, 820, 1083, 1083, 1091, 1091], "q = (1/2, 0, 0)": [102, 102, 105, 105, 125, 125, 176, 176, 206, 206, 234, 234, 243, 243, 307, 307, 332, 332, 337, 337, 374, 374, 431, 431, 436, 436, 498, 498, 545, 545, 593, 593, 659, 659, 759, 759, 831, 831, 1069, 1069, 1074, 1074], "q = (1/2, 1/2, 0)": [103, 103, 108, 108, 126, 126, 152, 152, 221, 221, 236, 236, 243, 243, 322, 322, 336, 336, 338, 338, 359, 359, 423, 423, 440, 440, 493, 493, 562, 562, 583, 583, 660, 660, 758, 758, 831, 831, 1069, 1069, 1074, 1074]}, "dispersion_cm-1": {"(ζ, 0, 0)": {"ζ = 0": [0, 0, 0, 70, 83, 120, 139, 168, 190, 195, 225, 238, 240, 251, 259, 271, 292, 294, 304, 326, 334, 348, 358, 388, 397, 409, 505, 539, 545, 596, 597, 600, 695, 711, 713, 737, 798, 897, 1060, 1068, 1083, 1091], "ζ = 1/4*": [53, 76, 102, 123, 124, 126, 134, 200, 210, 218, 220, 223, 237, 252, 270, 302, 304, 315, 335, 346, 364, 369, 391, 392, 399, 403, 499, 529, 529, 575, 589, 619, 638, 689, 749, 761, 813, 867, 1062, 1069, 1078, 1085], "ζ = 1/2": [102, 102, 105, 105, 125, 125, 176, 176, 206, 206, 234, 234, 243, 243, 307, 307, 332, 332, 337, 337, 374, 374, 431, 431, 436, 436, 498, 498, 545, 545, 593, 593, 659, 659, 759, 759, 831, 831, 1069, 1069, 1074, 1074]}, "(0, ζ, 0)": {"ζ = 0": [0, 0, 0, 70, 83, 120, 139, 168, 190, 195, 225, 238, 240, 251, 260, 271, 292, 294, 304, 326, 330, 348, 358, 388, 397, 409, 505, 539, 545, 553, 596, 597, 662, 695, 711, 713, 897, 897, 1061, 1068, 1083, 1091], "ζ = 1/4*": [22, 31, 54, 65, 77, 126, 133, 158, 191, 194, 227, 238, 239, 243, 263, 281, 282, 295, 303, 314, 340, 355, 356, 387, 398, 413, 508, 532, 547, 552, 596, 597, 669, 692, 712, 713, 898, 898, 1062, 1067, 1084, 1090], "ζ = 1/2": [43, 43, 58, 58, 108, 108, 139, 139, 193, 193, 233, 233, 238, 238, 271, 271, 298, 298, 299, 299, 350, 350, 370, 370, 410, 410, 518, 518, 549, 549, 596, 596, 682, 682, 712, 712, 899, 899, 1064, 1064, 1088, 1088]}, "(0, 0, ζ)": {"ζ = 0": [0, 0, 0, 70, 83, 120, 139, 168, 190, 195, 225, 238, 240, 251, 259, 271, 292, 294, 304, 326, 330, 349, 358, 388, 397, 409, 517, 539, 545, 553, 596, 597, 600, 696, 711, 713, 798, 897, 1060, 1083, 1091, 1117], "ζ = 1/4*": [40, 48, 52, 71, 87, 98, 146, 152, 182, 188, 229, 231, 233, 251, 266, 275, 287, 297, 304, 323, 330, 355, 361, 382, 396, 412, 512, 538, 545, 553, 595, 597, 600, 687, 711, 712, 798, 860, 1078, 1090, 1100, 1118], "ζ = 1/2": [59, 70, 71, 76, 76, 114, 124, 146, 174, 179, 221, 226, 242, 249, 271, 280, 286, 296, 302, 318, 329, 353, 372, 379, 393, 416, 508, 536, 545, 553, 595, 597, 600, 679, 710, 711, 799, 827, 1093, 1096, 1110, 1118]}}, "density_of_states": {"bin_width_cm-1": 100, "percent_of_modes": [8, 13, 16, 19, 7, 11, 7, 5, 5, 0, 9, 1]}, "mean_frequency_cm-1": 441, "mean_frequency_by_element_cm-1": {"Cr": 391, "O": 461}, "debye_temperature_of_the_mean_frequency_K": 846, "widest_gap_cm-1": 161, "branch_groups": [{"branches": 14, "range_cm-1": [0, 252], "kinetic_energy_percent": {"O": 68, "Cr": 32}}, {"branches": 12, "range_cm-1": [259, 440], "kinetic_energy_percent": {"O": 66, "Cr": 34}}, {"branches": 10, "range_cm-1": [491, 764], "kinetic_energy_percent": {"O": 78, "Cr": 22}}, {"branches": 2, "range_cm-1": [798, 899], "kinetic_energy_percent": {"O": 89, "Cr": 11}}, {"branches": 4, "range_cm-1": [1060, 1118], "kinetic_energy_percent": {"O": 75, "Cr": 25}}], "zero_point_energy_meV_per_atom": 82.0, "vibrational_free_energy_meV_per_atom": {"50 K": 82, "100 K": 80, "200 K": 72, "298 K": 58, "600 K": -20, "1000 K": -177}, "vibrational_entropy_J_per_K_mol_atoms": {"50 K": 1.3, "100 K": 4.4, "200 K": 11.3, "298 K": 17.4, "600 K": 31.4, "1000 K": 43.2}, "isochoric_heat_capacity_J_per_K_mol_atoms": {"50 K": 2.6, "100 K": 6.8, "200 K": 13.4, "298 K": 17.2, "600 K": 22.1, "1000 K": 23.8}, "isochoric_specific_heat_at_298_K_J_per_g_K": 0.656, "mean_on_site_force_constant_N_per_m": {"Cr": 705, "O": 284}, "rms_displacement_along_one_axis_at_298_K_Å": {"Cr": 0.085, "O": 0.114}, "rms_displacement_along_one_axis_at_0_K_Å": {"Cr": 0.04, "O": 0.063}, "rms_displacement_by_axis_at_298_K_Å": {"Cr": {"a": 0.066, "b": 0.067, "c": 0.112}, "O": {"a": 0.107, "b": 0.1, "c": 0.131}}}, "ground_state": {"method": "r²SCAN+U+rVV10", "program": "dft", "energy_above_hull_meV_per_atom": 111, "magnetic_order": "antiferromagnetic"}, "notes_on_the_results": {"notes": ["The zone's boundary is listed only where a wave doubles the cell. The softest mode there has 55% of its kinetic energy on Cr and 45% on O, and moves the atoms mostly along c.", "The displacements are rough, since they rest on long waves that slide layers, chains or molecules past one another.", "The forces are those of its calculated antiferromagnetic order at 0 K.", "The remaining notes are on the crystal's structure and ground state.", "Only estimates put some other structures of this formula higher, so one may still be lower. They rest on stored DFT results in the DFT code's r²SCAN+U, shifted by a fit to the scale of the DFT code's r²SCAN+U+rVV10. Only the shift depends on structures that a learned potential relaxed."]}, "run_times": {"this_property": ["r²SCAN+U+rVV10 single point, 60 runs (spin-polarised): from 11 s (14 atoms, 144 k-points) to 2.1 min (28 atoms, 72 k-points) on 16 vCPUs (Intel Xeon), summing to 61 min.", "PBEsol+U single point, 4 runs (14 atoms, spin-polarised): from 8 s (30 k-points, light settings) to 15 s (60 k-points) on 4 vCPUs (Intel Xeon), summing to 43 s.", "PBEsol+U search for the lowest filling of the orbitals, 2 runs (14 atoms, 18 k-points, spin-polarised, light settings): 9 to 10 s each on 4 vCPUs (Intel Xeon).", "PBEsol+U relaxation, 3 runs (14 atoms, spin-polarised): from 8 s (60 k-points, 2 steps) to 17 s (60 k-points, 10 steps) on 16 vCPUs (Intel Xeon), summing to 37 s.", "PBEsol+U single point with band energies, 3 runs (14 atoms, 210 k-points, spin-polarised): from 16 s (bands at 38 k-points) to 24 s (bands at 24 k-points) on 16 vCPUs (Intel Xeon), summing to 58 s.", "PBEsol+U DFPT permittivity and Born charges with their ground state (14 atoms, 72 k-points, further k-points of its own for the field's response, spin-polarised): 61 s on 16 vCPUs (Intel Xeon).", "phonopy, phonon spectrum and thermal properties from given force constants (14 atoms): 5 s on 4 vCPUs (Intel Xeon).", "phonopy, phonon density of states from given force constants (14 atoms): 3 s on 4 vCPUs (Intel Xeon).", "phonopy, phonon dispersion from given force constants (14 atoms): 2 s on 4 vCPUs (Intel Xeon).", "Together these used 17 vCPU-hours."]}}